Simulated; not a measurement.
{"what": "Modifying a surface, as before an etch: added I, on bare Si(111), with adatoms and rest atoms (2×2)", "coverage": "12 I atoms in the cell, which is 7.8 per nm², or 1 for each (1×1) cell of the unreconstructed face", "series": "The coverage changes, through 2, 4, 6, 8, 12, 16 and 18 in the cell.", "method": "Plane-wave PAW DFT in our DFT code, with a smooth cutoff centred on 570 eV, a Γ-centred 3×3 mesh, a dipole correction, and Gaussian smearing of 0.02 eV, extrapolated to zero. Slabs and gases were relaxed in r²SCAN+rVV10. RPBE, rev-vdW-DF2 and HSE06 are single points on the r²SCAN+rVV10 structures and lattice, and of those only rev-vdW-DF2 has dispersion. The cell keeps the untreated lattice, so a modified layer can be strained. Energies have no zero-point, thermal or spin–orbit terms, and none is a barrier. Each slab's energy had a search for lower electronic states, spin-polarised ones included (a lighter one in HSE06). Each gas is the lowest of a few shapes, in each functional's own lowest spin, which needn't be the measured ground state.", "starting_surface": "H₁₂Si₇₅, over 153.5 Å². The slab was cut from the bulk crystal, with 3 bilayers, adatoms on T4 sites and an H-capped back. The lowest bilayer and its H are held. The (2×2) pattern is a model of the real face's larger 7×7 reconstruction.", "search": "Basin hopping with short anneals, on the learned potentials PET-MAD-XS and PET-MAD-S (1.6), which have no spin, tried 12,158 structures, with the added atoms on the surface, in its bonds and beneath it. From the lowest, 400 more were tried on another learned potential. The lowest structures at a neighbouring coverage (after a further search) and with other added elements were also tried here, first on a learned potential. The structure shown was missed by this coverage's own search, and made from the lowest with another element in the added one's place. The surface's own atoms could move, but none was added or lost. A structure didn't count if a molecule had come off, if two like added atoms had bonded, if one lay among the held atoms, or if it stood over 6 Å above the starting top. DFT calculated 21 of them and relaxed 9, with PET-MAD-S choosing the optimiser's steps. The lowest in this cell needn't be the real surface's form, nor one that it can reach.", "known_errors": "This kind's check against measurements passed for structures, and missed for energies and levels. In r²SCAN+rVV10, 25 bond lengths of adatoms on metals, Si and Ge were off by a mean 1.3% (0.03 Å), and the commonest site was right in all 30 layers, though for I on Ni(100) the lowest structure was a rebuilt one, and not the measured overlayer. It overbound H, O, Cl and I on metals by a mean 12% of the bond to the free atom (0.41 eV in 14 cases, against a mark of 8%), and by 28% in the four with a halogen. On those 14, rev-vdW-DF2 erred by 12% and RPBE by 5%. They take the lowest calculated coverage, which can be below the measured one. In r²SCAN+rVV10, eight changes of a work function, ionisation energy or electron affinity were off by a mean 38% (0.51 eV, against a mark of 25%), and 11 of 12 measured signs were right. The largest error was 87% (2.6 eV), for O on diamond, where the search found a rebuilt layer that the real surface needn't have. No binding energy was checked on a semiconductor. Against nine measured enthalpies of reactions among main-group gases, the bare electronic energies were off by a mean 2% (0.16 eV) in r²SCAN+rVV10, 8% in RPBE, 5% in rev-vdW-DF2 and 2% in HSE06. Against four of tungsten's fluorides, which also lack spin–orbit coupling, r²SCAN+rVV10 overbound by a mean 7% (0.9 eV). Removal energies haven't been checked against measurements, and aren't etch rates. They can jump by several eV between coverages, with how well the hole heals. Of about 1,600 whose remaining atoms another calculation also reached, a fifth were over 10% lower with the rest in its lowest known form. RPBE's removal energies can be far below the others'. In one test each on Si, TiN and HfO₂, relaxing the slabs in RPBE at its own volume raised them by 1, 5 and 19% (up to 0.65 eV), which closed under a fifth of that difference. A second search, twice as hard and from another seed, ended over 0.05 eV a cell above or below the first in 3 of 78 plain overlayers, and in 33 of 76 rebuilt layers. Those 33 differed by a median 3% of the mean reaction energy (0.04 eV), and four by over 10%. On the same structures and one k-point, VASP differed from our DFT code by a mean 0.7% in both 173 reaction energies (0.01 eV) and 100 removal energies (0.03 eV). Lower structures can still have been missed. A rebuilt layer's shift of levels depends on the structure that its search ended in, which all the methods share. In 76 such layers a second search moved it by a mean 22% (0.24 eV) in r²SCAN+rVV10, and by up to 2 eV, with a change of sign. It moved 78 plain overlayers' shifts by a mean 4%, and seven of those by 0.05 to 0.5 eV.", "lowest_structure_in_r²SCAN+rVV10": "Back bonds broken in the cell: 10. Added atoms that lie beneath a neighbour: 0. Atoms other than H, N, O, S and halogens that lie over 1.2 Å from the starting places that they best match: 3 Si (up to 5.4 Å). New bonds among the surface's own atoms: 4 Si–Si.", "reaction_energies_eV (negative is downhill)": [{"reaction": "1/2 I₂(g) → I(surface)", "mean_from_the_starting_surface": {"r²SCAN+rVV10": -1.79, "RPBE": -1.13, "rev-vdW-DF2": -1.63, "HSE06": -1.55}, "methods_on_its_sign": "they agree", "mean_from_8_to_12_in_the_cell": {"r²SCAN+rVV10": -1.46, "RPBE": -0.58, "rev-vdW-DF2": -1.25, "HSE06": -1.12}}, {"reaction": "I(g) → I(surface)", "mean_from_the_starting_surface": {"r²SCAN+rVV10": -2.84, "RPBE": -2.12, "rev-vdW-DF2": -2.74, "HSE06": -2.58}, "methods_on_its_sign": "they agree"}, {"reaction": "HI(g) → I(surface) + 1/2 H₂(g)", "mean_from_the_starting_surface": {"r²SCAN+rVV10": -1.75, "RPBE": -1.09, "rev-vdW-DF2": -1.62, "HSE06": -1.47}, "methods_on_its_sign": "they agree"}], "taking_off_an_atom": {"about": "The energy to take one atom of the surface into the gas, alone or with ligands from within 5 Å. PET-MAD-S ranked up to 12 unlike atoms that have enough within that reach, mostly with only their own and the nearest others, and DFT relaxed what the easiest of those left behind. That had no further search, so each value is an upper bound on its reaction's energy in this cell. A lone atom was taken from a modified site. Bonds and moves are net changes, since a like atom can drop into the hole. Only these products were tried.", "from_this_surface": [{"leaves_as": "SiI(g)", "its_unpaired_electrons_in_r²SCAN+rVV10": 1, "energy_eV": {"r²SCAN+rVV10": 4.61, "RPBE": 3.22, "rev-vdW-DF2": 4.12, "HSE06": 4.15}, "methods_on_the_sign": "they agree", "bonds_cut": {"Si–Si": 3}, "net_bonds_gained_by_the_rest": {"Si–I": 1}, "its_ligands": "It had 1 of its 1 ligand already.", "atoms_tried": 6, "largest_move_of_the_rest_Å": 0.68}, {"leaves_as": "SiI₂(g)", "its_unpaired_electrons_in_r²SCAN+rVV10": 0, "energy_eV": {"r²SCAN+rVV10": 3.38, "RPBE": 1.2, "rev-vdW-DF2": 2.74, "HSE06": 2.57}, "methods_on_the_sign": "they agree", "bonds_cut": {"Si–Si": 3, "Si–I": 1}, "net_bonds_gained_by_the_rest": {"Si–Si": 1, "Si–I": 1}, "its_ligands": "It had 1 of its 2 ligands, and took 1 from other atoms.", "atoms_tried": 6, "largest_move_of_the_rest_Å": 2.22}, {"leaves_as": "SiI₄(g)", "its_unpaired_electrons_in_r²SCAN+rVV10": 0, "energy_eV": {"r²SCAN+rVV10": 4.11, "RPBE": 1.46, "rev-vdW-DF2": 3.56, "HSE06": 3.09}, "methods_on_the_sign": "they agree", "bonds_cut": {"Si–Si": 3, "Si–I": 3}, "net_bonds_gained_by_the_rest": {"Si–Si": 1}, "its_ligands": "It had 1 of its 4 ligands, and took 3 from other atoms.", "atoms_tried": 4, "largest_move_of_the_rest_Å": 1.42, "with_the_rest_in_its_lowest_known_form": {"about": "Another calculation reached a lower structure of the remaining atoms, by taking SiI₄ off the surface with added I (12 in the cell), in another structure of that surface. Getting there from this one may take several hops, which weren't calculated.", "energy_eV": {"r²SCAN+rVV10": 3.96, "RPBE": 1.24, "rev-vdW-DF2": 3.62, "HSE06": 2.87}}}], "from_the_starting_surface": [{"leaves_as": "Si(g)", "its_unpaired_electrons_in_r²SCAN+rVV10": 2, "energy_eV": {"r²SCAN+rVV10": 5.23, "RPBE": 4.85, "rev-vdW-DF2": 5.2, "HSE06": 5.11}, "methods_on_the_sign": "they agree", "bonds_cut": {"Si–Si": 4}, "atoms_tried": 5, "largest_move_of_the_rest_Å": 0.53}]}, "the_modified_layer": {"about": "All in r²SCAN+rVV10, as means over each group. For the surface's own atoms, two numbers are the values before and after the modification. Bonds are judged by distance. A back bond joins two of the starting surface's atoms, other than H and terminal groups, and counts as broken once it's 25% longer or another atom has gone into it. ICOHP (more negative for a stronger covalent bond, and not a bond energy) and the bond order ICOBI come from our DFT code's own, still provisional projection, and compare only between bonds of the same elements. Bader's charges are left out where their basins are in doubt. Löwdin's depend on the projection, and show only trends.", "added_atoms": [{"atoms": "12 I, bonded to 1 Si", "height_over_those_Å": 2.38, "Bader_charge_e": -0.52, "Löwdin_charge_e": -0.04, "I–Si": {"length_Å": 2.451, "ICOHP_eV": -5.5, "ICOBI": 0.96}}], "lowest_and_highest_added_atom_over_the_starting_top_Å": [1.24, 3.22], "mean_distance_to_the_nearest_like_added_atom_Å": {"I": 3.86}, "the_surface's_atoms": [{"atoms": "12 Si, bonded to 1 I of the added atoms", "rise_Å": 0.23, "Bader_charge_e": [0.01, 0.44], "change_of_Löwdin_charge_e": 0.13, "back_bonds_an_atom": {"before": 3.8, "kept": 2.4, "broken": 1.4, "new": {"Si": 0.6}}, "kept_back_bonds": {"to": "Si", "length_Å": [2.394, 2.346], "ICOHP_eV": [-5.07, -5.51], "ICOBI": [0.891, 0.907]}}], "broken_back_bonds_in_the_cell": 10}, "levels_eV": {"about": "The edges are the highest filled and lowest empty levels on the mesh, from the vacuum over the top face. The whole slab's are often states of its untreated back, so the upper half's take only levels with a third or more of their weight above about the starting slab's middle, and can jump by 1 eV or more as a level crosses that share. They are a thin slab's, which may be surface states, and aren't the bulk's ionisation energy or electron affinity.", "edges": {"r²SCAN+rVV10": {"before": {"whole_slab": [-5.07, -4.35], "upper_half": [-5.07, -4.35]}, "after": {"whole_slab": [-5.19, -4.16], "upper_half": [-5.19, -4.16]}}, "HSE06": {"before": {"whole_slab": [-5.21, -4.15], "upper_half": [-5.21, -4.15]}, "after": {"whole_slab": [-5.49, -4.03], "upper_half": [-5.49, -4.03]}}}, "rise_of_the_vacuum_level_over_the_held_atoms'_potential": {"r²SCAN+rVV10": 0.25, "RPBE": 0.19, "rev-vdW-DF2": 0.25, "HSE06": 0.38}}, "other_structures": {"others_that_r²SCAN+rVV10_relaxed_to_within_0.01_to_0.2_eV_a_cell": 0, "some_with_other_sites_or_bonds (which needn't be the next lowest)": [{"r²SCAN+rVV10_energy_above_this_one_eV_a_cell": 1.1, "added_atoms": "12 I bonded to 1 Si. Broken bonds of the surface's own: 9. New ones: 3."}]}, "structure": {"about": "Relaxed in r²SCAN+rVV10, in Cartesian Å, and without its 60 deepest atoms.", "cell": [[13.315, 0.0, 0.0], [-6.657, 11.531, 0.0], [0.0, 0.0, 29.0]], "added": ["I -0.97 9.37 14.95", "I 5.69 2.17 14.95", "I 1.94 0.00 14.95", "I 8.71 0.00 12.99", "I 2.30 3.70 12.99", "I -4.35 7.83 12.99", "I 5.60 9.64 12.97", "I 5.55 5.71 12.97", "I -1.06 1.89 12.97", "I -1.11 5.83 12.97", "I 2.17 7.72 12.97", "I 8.82 3.82 12.97"], "others": ["Si -1.54 10.36 12.79", "Si 5.12 1.17 12.79", "Si 3.08 0.00 12.79", "Si -1.12 9.63 10.61", "Si 5.54 1.91 10.61", "Si 2.24 0.00 10.61", "Si 8.87 0.00 10.53", "Si 2.23 3.83 10.53", "Si -4.43 7.70 10.53", "Si -1.11 1.92 10.52", "Si -1.11 5.77 10.52", "Si 5.55 5.76 10.52", "Si 5.55 9.61 10.52", "Si 2.22 7.69 10.52", "Si 8.88 3.84 10.52", "Si 1.12 1.91 9.79", "Si 1.09 9.61 9.79", "Si 7.75 1.92 9.79", "Si -5.54 9.63 9.79", "Si 4.45 3.83 9.78", "Si -2.21 7.71 9.78", "Si 1.11 5.76 9.77", "Si 7.77 5.77 9.77", "Si 11.09 0.00 9.77", "Si 4.44 7.69 9.77", "Si -2.22 3.84 9.77", "Si 4.44 0.00 9.72"]}, "run_times": ["r²SCAN+rVV10 relaxation of the starting surface in our DFT code, with other functionals' single points (87 atoms): 509 s on 16 vCPUs (AMD EPYC).", "r²SCAN+rVV10 relaxations of a gas in our DFT code, with other functionals' single points, 8 runs (1 to 5 atoms): 29 to 745 s each on 8 vCPUs (AMD EPYC).", "r²SCAN+rVV10 relaxations with the treatment undone, in our DFT code (87 atoms): 281 s on 16 vCPUs (AMD EPYC 9755).", "r²SCAN+rVV10 relaxations of the surfaces that products leave behind, in our DFT code, with other functionals' single points (86 atoms): 1,273 s on 16 vCPUs (AMD EPYC).", "HSE06 single points in our DFT code, from r²SCAN+rVV10's states, 2 runs (87 to 99 atoms): 68 to 145 s each on one H100.", "basin hopping on the learned potentials PET-MAD-XS and PET-MAD-S (1.6), 4 runs (99 atoms): 1,437 to 2,729 s each on 16 vCPUs (AMD EPYC, Intel Xeon).", "random changes to structures, with no calculation, 2 runs: 6 to 7 s each on 4 vCPUs (AMD EPYC).", "relaxations with a learned potential, and not DFT, 5 runs (99 atoms): 1 to 13 s each on one shared H100.", "r²SCAN+rVV10 relaxations of a coverage's candidates in our DFT code, with other functionals' single points, 2 runs (99 atoms): 1,706 to 5,778 s each on 16 vCPUs (AMD EPYC 9755).", "r²SCAN+rVV10 relaxations of the surfaces that products leave behind, in our DFT code, with other functionals' single points (97 atoms): 6,876 s on 32 vCPUs (AMD EPYC 9755).", "a look for atoms to remove, on the learned potential PET-MAD-S (1.6): 73 s on 32 vCPUs (AMD EPYC 9755)."]}